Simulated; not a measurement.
{"formula": "ZnMn2Se4", "space_group": "Fd-3m", "property": "surface energy and work function", "of": {"face": "(1 1 1)", "terminations": ["Mn, with Zn at 0.77 Å beneath it as cut", "Zn, with 3 Se at 0.82 Å beneath it as cut"]}, "method": {"name": "r²SCAN on a slab", "program": "dft", "known_error": "In our r²SCAN tests on four faces of Fe and Ni, work functions were 0.25 to 1.0 eV too low, and Fe's mean surface energy matched measurement; other magnets' are untested."}, "notes": ["The slab was started in the crystal's magnetic order, and no other was tried at the face.", "The surface stress is rough: in our test on one face of a metal, it went from 0.8 to 1.9 N/m with the mesh and the thickness.", "The moments are sizes, for each element's outermost atoms, however deep those lie. Each is within a sphere whose radius is about 0.4 of its atom's shortest bond, so a change in that bond at the face changes the value by that alone.", "The cut breaks 6.1 Mn–Se (2.58 Å) and 4.1 Zn–Se (2.45 Å) bonds per nm², for the two new faces together.", "The slab's two sides differ, so its energy and stress are their means, and any pair of numbers is in the order of the terminations.", "The slab is bare and stoichiometric. A learned potential (PET-OMat) chose its cut and starting positions, from which r²SCAN relaxed it, with its middle held. A reconstruction may have been missed, and no other thickness was tried.", "The remaining notes are on the crystal's structure and ground state.", "Without a U, r²SCAN can turn an insulating sulfide or selenide with moments into a metal, as r²SCAN did GaV₄S₈ in our tests, though most such metals had no gap in HSE06 either.", "r²SCAN can give a metal moments that are too large, or that the real one lacks, and can choose the wrong order."], "caution": "Some of these results are doubtful; see the notes after them.", "values": {"mean_surface_energy_J_per_m2": 0.57, "work_function_eV": [3.35, 5.6], "mean_tensile_surface_stress_averaged_over_directions_N_per_m": -0.3, "outer_atoms_move_out_from_slab_middle_A": [{"Mn": -0.19}, {"Zn": -1.2}], "moment_within_spheres_of_topmost_atoms_μB": [{"Mn": 4.2}, {"Mn": 3.69}], "their_moment_within_spheres_in_the_crystal_μB": [{"Mn": 3.97}, {"Mn": 3.97}]}, "structure": {"origin_choice": 2, "cell": {"a": 10.656}, "sites": [["Zn", "8a", 0.125, 0.125, 0.125], ["Mn", "16d", 0.5, 0.5, 0.5], ["Se", "32e", 0.2578, 0.2578, 0.2578]], "relaxed_in": "r²SCAN", "starting_structure": "a calculated one from the Materials Project", "slab": {"atoms": 28, "thickness_A": 12.3, "surface_cell": {"a": 7.53, "b": 7.53, "gamma": 120.0}}}, "ground_state": {"method": "r²SCAN", "program": "dft", "energy_above_hull_meV_per_atom": 33, "magnetic_order": "ferromagnetic"}, "notes_on_the_results": {"notes": ["Relaxing moves Zn atoms by up to 1.2 Å, so the values are of a face that has rearranged, and may no longer end as it was cut.", "Another cut of this face gives 0.53 J/m².", "The remaining notes are on the crystal's structure and ground state.", "The Mn ions lie on a symmetry axis and, by a rough count from the net moment, may have their d level partly filled, and no run started from a Jahn–Teller distortion that alternates from ion to ion. So r²SCAN could have missed a gap that needs such a distortion, or an order of the orbitals or charges."]}, "run_times": {"this_property": ["The learned potential PET-OMat, first guess at the structure, which DFT may not use (14 atoms): 8 s on 4 vCPUs (AMD EPYC).", "The learned potential PET-OMat, screening and relaxations of candidate slabs, 3 runs (at most 96 atoms): from 94 s (1 face) to 4.0 min (7 faces) on 16 vCPUs (AMD EPYC), summing to 7.5 min.", "r²SCAN relaxation in a fixed cell (28 atoms, 25 k-points, spin-polarised, cell with vacuum, 6 steps): 3.7 min on 4 vCPUs (Intel Xeon 6975P-C).", "r²SCAN relaxation in a fixed cell, 2 runs (56 atoms, 15 k-points, spin-polarised, cell with vacuum): 1.9 min (4 steps) and 2.2 min (5 steps) on 16 vCPUs (AMD EPYC).", "r²SCAN relaxation in a fixed cell (42 atoms, 20 k-points, spin-polarised, cell with vacuum, 4 steps): 7 s on one H100 GPU.", "r²SCAN single point, 3 runs (spin-polarised): from 2.5 min (14 atoms, 864 k-points) to 8.5 min (28 atoms, 64 k-points, cell with vacuum) on 4 vCPUs, summing to 14 min.", "r²SCAN single point, 3 runs (spin-polarised): from 2.2 min (56 atoms, 40 k-points, cell with vacuum) to 3.7 min (56 atoms, 32 k-points, cell with vacuum) on 16 vCPUs (AMD EPYC), summing to 8.9 min.", "r²SCAN single point, 2 runs (spin-polarised): 8 s (42 atoms, 48 k-points, cell with vacuum) and 11 s (28 atoms, 416 k-points) on one H100 GPU.", "r²SCAN relaxation in a fixed cell, 2 runs (spin-polarised, cell with vacuum): 56 s (28 atoms, 25 k-points, 6 steps) and 3.0 min (42 atoms, 20 k-points, 4 steps) on 16 vCPUs (AMD EPYC).", "r²SCAN single point, 3 runs (spin-polarised): from 46 s (14 atoms, 704 k-points) to 4.0 min (42 atoms, 48 k-points, cell with vacuum) on 16 vCPUs (AMD EPYC), summing to 5.8 min.", "Together these used 9.3 vCPU-hours and 27 s of an H100.", "These runs were for 6 cuts of its faces together."]}}